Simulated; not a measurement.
{"formula": "Hf6AlSn", "space_group": "P4/mmm", "property": "optical response and colour of a metal", "method": {"name": "r²SCAN", "program": "dft", "known_error": "In our tests on 21 metals, its reflectance near 633 nm missed the measured one by 4 percentage points in the median, but by 19 to 28 in copper, TiN and AuAl₂, and in an earlier test by 38 in VN."}, "notes": ["The spectrum is that of independent particles, without local fields or spin–orbit coupling. The free electrons' damping isn't calculated, but taken as 0.1 eV. The transitions between bands are smeared by 0.1 eV, and their lifetimes, which would smooth peaks and dips, are left out.", "A reflectance is a flat surface's at normal incidence, and the colour is that of its mirror reflection in daylight. They and ε are means over polarisations. The film is free-standing and has that mean ε, and the sunlight is AM1.5G. The sphere is far smaller than the wavelength, and a value for a range is a mean over photon energy.", "The lowest plasmon is taken as the first energy at which ε₁ rises through zero with an ε₂ under 2, or under 5 if that zero is sharp. The strongest peak of energy loss can lie far higher. Over 8 eV ε₁ often grazes zero, so the plasmon can be many eV wide, and another zero could have counted. Its energy hasn't been tested against measurement."], "structure": {"cell": {"a": 4.344, "c": 8.837}, "sites": [["Hf", "1a", 0, 0, 0], ["Hf", "1b", 0, 0, 0.5], ["Hf", "4i", 0, 0.5, 0.242], ["Al", "1c", 0.5, 0.5, 0], ["Sn", "1d", 0.5, 0.5, 0.5]], "relaxed_in": "r²SCAN", "starting_structure": "a calculated one from the Alexandria database"}, "values": {"unscreened_plasma_energy_of_free_electrons_eV": 3.03, "least_unscreened_plasma_energy_over_polarisations_eV": 2.61, "polarisation_of_plasmon_and_onset": "across c", "lowest_plasmon_eV": 16.9, "interband_onset_eV": null, "reflectance_percent": {"450 nm": 53, "550 nm": 55, "633 nm": 58, "650 nm": 59}, "permittivity_at_633_nm": {"ε1": -3.2, "ε2": 21}, "interband_ε2": {"0.5 eV": 76, "0.75 eV": 53, "1 eV": 50, "1.25 eV": 42, "1.5 eV": 31, "2 eV": 22, "3 eV": 15, "5 eV": 8.6}, "plasmonic_quality_−ε1/ε2_at_633_nm": 0.15, "colour_CIELAB": {"L*": 80, "a*": 2, "b*": 3, "C*": 3}, "sunlight_absorbed_by_an_opaque_piece_percent": 39, "daylight_through_a_10_nm_film_percent": 23, "width_of_hyperbolic_range_eV": 0.0, "absorption_of_a_small_sphere_in_water_um2_per_um3": {"400 to 700 nm": 15, "700 to 1350 nm": 4.0}, "mean_interband_ε2_from_800_to_2500_nm": 48}, "ground_state": {"method": "r²SCAN", "program": "dft", "energy_above_hull_meV_per_atom": 38, "magnetic_order": "none"}, "notes_on_the_results": {"notes": ["The free electrons' plasma energy is 3.03 eV (3.2 across c and 2.6 along c). The plasmon is given for light polarised across c, where the crystal conducts best. That polarisation's ε₁ first rises through zero at 0.75 eV, but with an ε₂ of 54 that is too damped to count as a plasmon. The lowest zero that is sharp, or has little loss, is the plasmon at 16.90 eV.", "For light polarised across c, the ε₂ of the transitions between bands is already over 1 at 0.3 eV, the lowest energy that is looked at, so no onset is given. A clear window, in which it stays under 1 just above the plasmon, is looked for only where the plasmon lies under 5 eV.", "At 633 nm, depending on the polarisation, it reflects 59% across c and 56% along c, a contrast of 3 points.", "The absorption of a small sphere of it in water has no strong, clear peak between 0.5 and 5 eV, but rises to 60 μm² per μm³ by 5 eV. The sphere's plasmon needs ε₁ near −3.5 and a small ε₂.", "From 5.86 eV to 6.02 eV, ε₁ is negative for one polarisation and positive for another, and that is the widest of several such stretches. But to count as hyperbolic it has to be larger in size than ε₂ in both, and no such range is 0.05 eV wide. Within that stretch it comes nearest at 5.96 eV, where ε is −1.0 + 7.2i across c and 0.27 + 7.9i along c."]}, "run_times": {"this_property": ["r²SCAN single point with independent-particle optics (8 atoms, 384 k-points, 192-point k-mesh for the optics, 166 bands, k·p interpolation between the k-points): 1.8 min on 4 vCPUs (AMD EPYC)."]}}